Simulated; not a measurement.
{"material": "amorphous Si₃N₄ on SiGe", "family": "amorphous insulators on silicon, germanium and other cubic channels", "design": {"channel": "SiGe", "host": "Si", "guest": null, "share": 0.3, "nitrogen": 1}, "what": "one periodic stack of amorphous Si₃N₄ and SiGe(001), with two interfaces", "formula": "Ge44N104Si114", "method": "A stack is periodic, with two abrupt interfaces on SiGe(001), and has no native oxide, interlayer, hydrogen or fixed charge. The insulator has just enough extra anions to take the electrons of the faces' cut bonds. The channel is an unstrained, ordered cell of eight atoms, and not a random alloy. The insulator was melted and quenched between the faces by the learned potential PET-MAD, with every mass set to 25 u, under restraints that keep the channel whole, its back bonds free of anions, the anions apart and the film unpolarised. Then r²SCAN relaxed it for up to about eight steps at one k-point, with the channel's inner planes held, and lined up the two sides by the potentials at their atoms. The insulator's edges are medians over 4 cells of the glass alone, which PET-MAD quenched and r²SCAN relaxed. They are from PBE0 with 1/ε∞ of exact exchange, in one snapshot of PET-MAD's zero-point and 300 K vibrations. The channel's edges are HSE06's at r²SCAN's lattice, with the valence edge raised as spin–orbit coupling raises r²SCAN's. The code is our DFT code, but for the channel's lattice and spin–orbit shift and the glass's ε∞, which are VASP's.", "check_against_measurements": {"summary": "This method failed its check, against internal photoemission from one group on 12 channels and photoemission from seven groups on silicon. Between channels, a change in the insulator's conduction edge over the channel's valence edge was 0.68 eV off (root mean square), where 0.5 was allowed and predicting no change gives 0.70. A change of insulator was 0.69 eV off for electrons, against 0.64, and 0.87 for holes, against 0.92. Without silica, both were about twice as far off as predicting no change. Against internal photoemission, the conduction edges of insulators other than silica lay 0.5 eV too low on silicon, on average, and 0.5 eV too high on germanium. Barriers for holes were 0.7 eV too high on average, and Al₂O₃'s and HfO₂'s on silicon 0.9 to 2.3 eV too high. Nine of the alloy channels weren't compared, SiGe among them. The channel's gap, which the barrier for electrons subtracts, is unchecked, as are the density, the permittivity and the bonds.", "properties": {}}, "caveats": ["The potential feels no long-range field, and it sets where the ions near the interface end up, and so the interface's dipole. Melting eight pairs again in r²SCAN moved their mean barriers by up to 0.7 eV, and the standard errors leave that out.", "A stack has a gap if r²SCAN gives it over 0.3 eV at its one k-point. The others are averaged in, and the mean is unsound if they are the majority.", "By our own rule, a cell is partly crystallised if its cations' strongest Bragg peak is over half a perfect crystal's. Glassy ones have 0.15 to 0.4 of it, and some lie between.", "The hybrid's gaps of these glasses can miss those of real films by about 2 eV either way. Silica's is 9.9 eV against a measured 8.9 (Afanas'ev and Stesmans, 2000)."], "this_stack": {"electron_barrier_ev": 1.417, "hole_barrier_ev": 2.357, "r2scan_gap_at_one_k_point_ev": 0.408}, "mean_of_all_stacks": {"electron_barrier_ev": null, "hole_barrier_ev": null, "percent_with_a_gap": 20.0}, "partly_crystallised": false, "strongest_bragg_peak_of_the_cations": 0.146, "mean_atom_of_the_channel_faces": {"bonds_to_insulator_anions": 1.812, "bonds_to_insulator_cations": 0.375, "bonds_along_the_face": 0.0, "share_with_under_four_bonds": 0.188}, "largest_force_left_ev_angstrom": 0.308, "quench_ps": 13.8, "structure_from_learned_potential": {"lattice_angstrom": [[11.106, 0.0, 0.0], [0.0, 11.106, 0.0], [0.0, 0.0, 32.688]], "sites_fractional": [["Si", 0.0082, 0.9461, 0.434], ["Ge", 0.2681, 0.2773, 0.4324], ["Si", 0.942, 0.4546, 0.4333], ["Ge", 0.231, 0.7441, 0.4249], ["Si", 0.5335, 0.0121, 0.4277], ["Ge", 0.7404, 0.2408, 0.4161], ["Si", 0.5306, 0.4693, 0.4409], ["Ge", 0.7472, 0.7586, 0.4182], ["Si", 0.1077, 0.373, 0.3906], ["Ge", 0.3691, 0.1135, 0.3891], ["Si", 0.1074, 0.8539, 0.3792], ["Ge", 0.4029, 0.6482, 0.3961], ["Si", 0.6116, 0.3789, 0.3788], ["Ge", 0.8869, 0.0988, 0.3877], ["Si", 0.6342, 0.8925, 0.3781], ["Ge", 0.8676, 0.6052, 0.3834], ["Si", 0.0037, 0.2416, 0.344], ["Ge", 0.2407, 0.9949, 0.3425], ["Si", 0.9892, 0.7323, 0.3385], ["Ge", 0.2461, 0.5032, 0.3471], ["Si", 0.4923, 0.2412, 0.3413], ["Ge", 0.757, 0.0099, 0.3368], ["Si", 0.5081, 0.7577, 0.3414], ["Ge", 0.7386, 0.4949, 0.3369], ["Si", 0.1223, 0.125, 0.2973], ["Ge", 0.3778, 0.375, 0.2973], ["Si", 0.1223, 0.625, 0.2973], ["Ge", 0.3778, 0.875, 0.2973], ["Si", 0.6223, 0.125, 0.2973], ["Ge", 0.8778, 0.375, 0.2973], ["Si", 0.6223, 0.625, 0.2973], ["Ge", 0.8778, 0.875, 0.2973], ["Si", 0.0027, 0.0, 0.2548], ["Ge", 0.2472, 0.25, 0.2548], ["Si", 0.0027, 0.5, 0.2548], ["Ge", 0.2472, 0.75, 0.2548], ["Si", 0.5027, 0.0, 0.2548], ["Ge", 0.7472, 0.25, 0.2548], ["Si", 0.5027, 0.5, 0.2548], ["Ge", 0.7472, 0.75, 0.2548], ["Si", 0.1223, 0.375, 0.2124], ["Ge", 0.3778, 0.125, 0.2124], ["Si", 0.1223, 0.875, 0.2124], ["Ge", 0.3778, 0.625, 0.2124], ["Si", 0.6223, 0.375, 0.2124], ["Ge", 0.8778, 0.125, 0.2124], ["Si", 0.6223, 0.875, 0.2124], ["Ge", 0.8778, 0.625, 0.2124], ["Si", 0.0027, 0.25, 0.1699], ["Ge", 0.2472, 0.0, 0.1699], ["Si", 0.0027, 0.75, 0.1699], ["Ge", 0.2472, 0.5, 0.1699], ["Si", 0.5027, 0.25, 0.1699], ["Ge", 0.7472, 0.0, 0.1699], ["Si", 0.5027, 0.75, 0.1699], ["Ge", 0.7472, 0.5, 0.1699], ["Si", 0.1223, 0.125, 0.1274], ["Ge", 0.3778, 0.375, 0.1274], ["Si", 0.1223, 0.625, 0.1274], ["Ge", 0.3778, 0.875, 0.1274], ["Si", 0.6223, 0.125, 0.1274], ["Ge", 0.8778, 0.375, 0.1274], ["Si", 0.6223, 0.625, 0.1274], ["Ge", 0.8778, 0.875, 0.1274], ["Si", 0.0141, 0.9868, 0.0839], ["Ge", 0.2509, 0.2541, 0.0868], ["Si", 0.0035, 0.5117, 0.0832], ["Ge", 0.2603, 0.7427, 0.0854], ["Si", 0.505, 0.0023, 0.0841], ["Ge", 0.7479, 0.2537, 0.0857], ["Si", 0.5052, 0.5039, 0.0847], ["Ge", 0.7526, 0.7534, 0.0829], ["Si", 0.1378, 0.3911, 0.046], ["Ge", 0.4024, 0.1554, 0.0448], ["Si", 0.1689, 0.8742, 0.039], ["Ge", 0.4005, 0.6406, 0.0397], ["Si", 0.6384, 0.3973, 0.0433], ["Ge", 0.8903, 0.1284, 0.0499], ["Si", 0.6303, 0.8847, 0.0408], ["Ge", 0.9085, 0.6599, 0.0377], ["Si", 0.0197, 0.256, 0.0119], ["Ge", 0.2525, 0.0546, 0.0074], ["Si", 0.0216, 0.7744, 0.9804], ["Ge", 0.2874, 0.4924, 0.0019], ["Si", 0.5384, 0.261, 0.0003], ["Ge", 0.7498, 0.0317, 0.0047], ["Si", 0.5297, 0.7605, 0.9926], ["Ge", 0.7503, 0.5492, 0.0033], ["N", 0.1964, 0.313, 0.8463], ["N", 0.4097, 0.364, 0.4454], ["Si", 0.0644, 0.5321, 0.7357], ["N", 0.9629, 0.2376, 0.5726], ["Si", 0.2357, 0.8402, 0.5145], ["N", 0.9836, 0.7086, 0.9345], ["N", 0.1204, 0.1514, 0.9926], ["Si", 0.4753, 0.0262, 0.8389], ["Si", 0.6122, 0.7856, 0.7271], ["Si", 0.6199, 0.682, 0.5666], ["N", 0.4891, 0.7645, 0.759], ["N", 0.7883, 0.2645, 0.7184], ["N", 0.8695, 0.8974, 0.6409], ["Si", 0.0696, 0.3733, 0.6676], ["Si", 0.2856, 0.8687, 0.6474], ["N", 0.8394, 0.9294, 0.5511], ["Si", 0.7746, 0.3188, 0.6697], ["Si", 0.1809, 0.945, 0.7072], ["N", 0.7703, 0.2478, 0.9253], ["Si", 0.4995, 0.552, 0.8616], ["N", 0.1819, 0.4131, 0.7609], ["Si", 0.3597, 0.2721, 0.8437], ["Si", 0.7227, 0.3265, 0.7564], ["N", 0.1294, 0.2734, 0.7004], ["N", 0.0068, 0.8251, 0.7787], ["N", 0.0269, 0.2053, 0.7838], ["Si", 0.4303, 0.0719, 0.6755], ["Si", 0.3721, 0.8583, 0.7752], ["N", 0.6085, 0.4222, 0.7611], ["Si", 0.7679, 0.4974, 0.6183], ["Si", 0.7269, 0.6709, 0.8376], ["N", 0.3724, 0.8028, 0.5362], ["N", 0.6147, 0.0425, 0.9129], ["Si", 0.9573, 0.3546, 0.607], ["Si", 0.8727, 0.9857, 0.9464], ["Si", 0.2569, 0.3095, 0.7262], ["N", 0.2188, 0.2306, 0.4872], ["Si", 0.6112, 0.1406, 0.625], ["N", 0.5924, 0.6094, 0.8246], ["N", 0.8355, 0.4473, 0.5265], ["Si", 0.5889, 0.7494, 0.4678], ["N", 0.1505, 0.6321, 0.7651], ["N", 0.9127, 0.5076, 0.746], ["N", 0.6198, 0.2577, 0.6603], ["Si", 0.5511, 0.6091, 0.7718], ["N", 0.6362, 0.0, 0.8321], ["N", 0.541, 0.0111, 0.6458], ["N", 0.4792, 0.1406, 0.7196], ["Si", 0.3939, 0.1367, 0.7638], ["N", 0.2193, 0.7814, 0.9042], ["N", 0.6751, 0.6449, 0.739], ["N", 0.8412, 0.13, 0.856], ["N", 0.6339, 0.8288, 0.5903], ["Si", 0.7938, 0.5725, 0.7108], ["N", 0.8373, 0.3466, 0.4514], ["N", 0.6396, 0.6662, 0.9736], ["N", 0.0573, 0.0583, 0.5224], ["Si", 0.0953, 0.1615, 0.7383], ["Si", 0.8564, 0.9957, 0.6002], ["N", 0.6361, 0.7985, 0.6743], ["Si", 0.9213, 0.7425, 0.8135], ["N", 0.6916, 0.9078, 0.7449], ["Si", 0.1567, 0.7819, 0.7783], ["Si", 0.8773, 0.7666, 0.898], ["N", 0.1438, 0.5389, 0.8867], ["N", 0.9631, 0.3439, 0.901], ["N", 0.8079, 0.3205, 0.8002], ["N", 0.7468, 0.4785, 0.6709], ["Si", 0.1118, 0.3244, 0.8016], ["N", 0.8512, 0.0344, 0.7833], ["N", 0.4108, 0.5333, 0.7755], ["N", 0.2413, 0.1566, 0.5715], ["N", 0.4499, 0.2062, 0.5112], ["N", 0.072, 0.5271, 0.683], ["Si", 0.0253, 0.6954, 0.4838], ["N", 0.4374, 0.8483, 0.9559], ["Si", 0.2593, 0.5382, 0.7867], ["Si", 0.5558, 0.8602, 0.633], ["Si", 0.6375, 0.1823, 0.9387], ["N", 0.1757, 0.7807, 0.9915], ["N", 0.5715, 0.9984, 0.5316], ["Si", 0.7339, 0.0158, 0.8732], ["Si", 0.5135, 0.2684, 0.4689], ["N", 0.0162, 0.0155, 0.6034], ["N", 0.9908, 0.6476, 0.5349], ["Si", 0.5715, 0.1544, 0.5389], ["N", 0.5218, 0.2861, 0.9465], ["Si", 0.4623, 0.3923, 0.7624], ["N", 0.2916, 0.9792, 0.4989], ["Si", 0.8957, 0.2027, 0.8979], ["Si", 0.3791, 0.6977, 0.5757], ["N", 0.8468, 0.5993, 0.8161], ["N", 0.9691, 0.0981, 0.927], ["N", 0.9303, 0.515, 0.6076], ["Si", 0.8736, 0.5617, 0.5539], ["Si", 0.8002, 0.2331, 0.5719], ["Si", 0.0795, 0.1237, 0.5697], ["N", 0.3781, 0.2072, 0.6523], ["Si", 0.9347, 0.9455, 0.7503], ["Si", 0.728, 0.9397, 0.7947], ["N", 0.4006, 0.4139, 0.8691], ["N", 0.645, 0.7546, 0.5178], ["N", 0.2331, 0.995, 0.952], ["N", 0.3347, 0.3617, 0.5691], ["Si", 0.2642, 0.844, 0.9506], ["N", 0.0168, 0.4272, 0.8222], ["N", 0.9905, 0.9243, 0.9735], ["N", 0.935, 0.3142, 0.6569], ["Si", 0.4977, 0.9387, 0.9172], ["Si", 0.7521, 0.3617, 0.4974], ["N", 0.4187, 0.0025, 0.7897], ["Si", 0.4405, 0.9278, 0.5096], ["N", 0.1142, 0.0484, 0.4406], ["N", 0.9663, 0.8508, 0.4772], ["N", 0.4172, 0.1463, 0.8624], ["Si", 0.4857, 0.2697, 0.686], ["N", 0.3464, 0.4475, 0.9563], ["Si", 0.2316, 0.4573, 0.5885], ["Si", 0.8867, 0.4616, 0.7976], ["Si", 0.9829, 0.9212, 0.5254], ["Si", 0.6811, 0.5939, 0.928], ["Si", 0.4574, 0.4119, 0.9243], ["Si", 0.1712, 0.0801, 0.4861], ["N", 0.7518, 0.1092, 0.6032], ["Si", 0.7954, 0.8154, 0.6759], ["N", 0.0326, 0.7273, 0.6159], ["N", 0.4958, 0.6094, 0.5784], ["N", 0.5113, 0.6233, 0.4457], ["N", 0.7815, 0.8108, 0.8195], ["Si", 0.9815, 0.6155, 0.6478], ["Si", 0.0951, 0.6989, 0.5695], ["N", 0.2331, 0.6118, 0.5779], ["N", 0.2752, 0.7985, 0.8147], ["N", 0.1403, 0.8608, 0.6644], ["N", 0.3138, 0.9792, 0.6809], ["Si", 0.3273, 0.784, 0.864], ["N", 0.0526, 0.0192, 0.7243], ["N", 0.1174, 0.8398, 0.5489], ["N", 0.9275, 0.3472, 0.988], ["N", 0.1826, 0.7345, 0.4786], ["N", 0.9903, 0.7466, 0.8608], ["N", 0.6333, 0.1434, 0.9898], ["N", 0.5054, 0.8868, 0.4622], ["N", 0.3763, 0.6391, 0.8683], ["N", 0.3944, 0.7994, 0.623], ["N", 0.1281, 0.3869, 0.6176], ["Si", 0.6815, 0.8908, 0.5442], ["N", 0.5973, 0.1535, 0.4446], ["Si", 0.2756, 0.5224, 0.8575], ["N", 0.8133, 0.8884, 0.7231], ["N", 0.7813, 0.499, 0.9502], ["N", 0.2478, 0.1668, 0.75], ["Si", 0.88, 0.1738, 0.8048], ["Si", 0.3073, 0.2474, 0.5294], ["N", 0.6087, 0.3906, 0.4783], ["Si", 0.022, 0.8784, 0.6303], ["N", 0.7477, 0.679, 0.8904], ["N", 0.5652, 0.5165, 0.9069], ["N", 0.7125, 0.2281, 0.5287], ["N", 0.3962, 0.3685, 0.7141], ["Si", 0.071, 0.4072, 0.871], ["Si", 0.0923, 0.6869, 0.8959], ["N", 0.5132, 0.1843, 0.5867], ["N", 0.4135, 0.2733, 0.7925], ["N", 0.2419, 0.8635, 0.7449], ["Si", 0.0841, 0.0467, 0.9562], ["Si", 0.8604, 0.3703, 0.9439], ["N", 0.9912, 0.5822, 0.4536], ["N", 0.4365, 0.8988, 0.8722], ["N", 0.8186, 0.911, 0.9037], ["N", 0.7749, 0.3476, 0.6061], ["N", 0.8721, 0.6785, 0.6804], ["Si", 0.3648, 0.224, 0.6001], ["N", 0.7463, 0.6084, 0.5827]]}, "structure_after_r2scan": {"lattice_angstrom": [[11.106, 0.0, 0.0], [0.0, 11.106, 0.0], [0.0, 0.0, 32.688]], "sites_fractional": [["Si", 0.9993, 0.9408, 0.4311], ["Ge", 0.2618, 0.2668, 0.4302], ["Si", 0.9357, 0.4476, 0.4308], ["Ge", 0.2185, 0.7328, 0.4234], ["Si", 0.5296, 0.0054, 0.4258], ["Ge", 0.7322, 0.2358, 0.4144], ["Si", 0.5211, 0.4606, 0.4382], ["Ge", 0.7377, 0.7424, 0.4172], ["Si", 0.1045, 0.3663, 0.3902], ["Ge", 0.3638, 0.1053, 0.3886], ["Si", 0.0983, 0.8466, 0.3776], ["Ge", 0.3966, 0.6466, 0.3941], ["Si", 0.6055, 0.3731, 0.3773], ["Ge", 0.8811, 0.0966, 0.3876], ["Si", 0.6372, 0.8899, 0.3778], ["Ge", 0.8621, 0.5949, 0.3813], ["Si", 0.0001, 0.2389, 0.3432], ["Ge", 0.2359, 0.9885, 0.3419], ["Si", 0.9818, 0.7255, 0.337], ["Ge", 0.2418, 0.4985, 0.347], ["Si", 0.4871, 0.2355, 0.3405], ["Ge", 0.7561, 0.0079, 0.3358], ["Si", 0.5083, 0.7558, 0.3411], ["Ge", 0.7308, 0.4889, 0.3354], ["Si", 0.1223, 0.125, 0.2973], ["Ge", 0.3778, 0.375, 0.2973], ["Si", 0.1223, 0.625, 0.2973], ["Ge", 0.3778, 0.875, 0.2973], ["Si", 0.6223, 0.125, 0.2973], ["Ge", 0.8778, 0.375, 0.2973], ["Si", 0.6223, 0.625, 0.2973], ["Ge", 0.8778, 0.875, 0.2973], ["Si", 0.0027, 0.0, 0.2548], ["Ge", 0.2472, 0.25, 0.2548], ["Si", 0.0027, 0.5, 0.2548], ["Ge", 0.2472, 0.75, 0.2548], ["Si", 0.5027, 0.0, 0.2548], ["Ge", 0.7472, 0.25, 0.2548], ["Si", 0.5027, 0.5, 0.2548], ["Ge", 0.7472, 0.75, 0.2548], ["Si", 0.1223, 0.375, 0.2124], ["Ge", 0.3778, 0.125, 0.2124], ["Si", 0.1223, 0.875, 0.2124], ["Ge", 0.3778, 0.625, 0.2124], ["Si", 0.6223, 0.375, 0.2124], ["Ge", 0.8778, 0.125, 0.2124], ["Si", 0.6223, 0.875, 0.2124], ["Ge", 0.8778, 0.625, 0.2124], ["Si", 0.0027, 0.25, 0.1699], ["Ge", 0.2472, 0.0, 0.1699], ["Si", 0.0027, 0.75, 0.1699], ["Ge", 0.2472, 0.5, 0.1699], ["Si", 0.5027, 0.25, 0.1699], ["Ge", 0.7472, 0.0, 0.1699], ["Si", 0.5027, 0.75, 0.1699], ["Ge", 0.7472, 0.5, 0.1699], ["Si", 0.1223, 0.125, 0.1274], ["Ge", 0.3778, 0.375, 0.1274], ["Si", 0.1223, 0.625, 0.1274], ["Ge", 0.3778, 0.875, 0.1274], ["Si", 0.6223, 0.125, 0.1274], ["Ge", 0.8778, 0.375, 0.1274], ["Si", 0.6223, 0.625, 0.1274], ["Ge", 0.8778, 0.875, 0.1274], ["Si", 0.0092, 0.9875, 0.0834], ["Ge", 0.2479, 0.2547, 0.0869], ["Si", 0.0021, 0.5115, 0.083], ["Ge", 0.2567, 0.7441, 0.085], ["Si", 0.5015, 0.0032, 0.0838], ["Ge", 0.7462, 0.2531, 0.0856], ["Si", 0.5035, 0.5034, 0.0846], ["Ge", 0.7488, 0.7542, 0.0827], ["Si", 0.129, 0.3837, 0.0454], ["Ge", 0.3924, 0.1517, 0.0434], ["Si", 0.1603, 0.8732, 0.0382], ["Ge", 0.3921, 0.6348, 0.039], ["Si", 0.6323, 0.3926, 0.0422], ["Ge", 0.8842, 0.1264, 0.0481], ["Si", 0.6223, 0.8817, 0.04], ["Ge", 0.8994, 0.6556, 0.0366], ["Si", 0.0106, 0.253, 0.0094], ["Ge", 0.2414, 0.0522, 0.0048], ["Si", 0.0082, 0.7687, 0.9795], ["Ge", 0.2783, 0.4836, 0.002], ["Si", 0.5293, 0.2558, 0.9999], ["Ge", 0.7398, 0.0286, 0.0036], ["Si", 0.5188, 0.7548, 0.9927], ["Ge", 0.7424, 0.5421, 0.002], ["N", 0.1802, 0.3066, 0.8438], ["N", 0.4023, 0.3553, 0.4422], ["Si", 0.0479, 0.5186, 0.7336], ["N", 0.9521, 0.2265, 0.5684], ["Si", 0.2253, 0.8305, 0.5129], ["N", 0.968, 0.7033, 0.9331], ["N", 0.1096, 0.1475, 0.9887], ["Si", 0.4582, 0.0177, 0.838], ["Si", 0.5954, 0.7714, 0.7243], ["Si", 0.6073, 0.6716, 0.5653], ["N", 0.47, 0.7604, 0.7572], ["N", 0.8017, 0.233, 0.7112], ["N", 0.8553, 0.8843, 0.6382], ["Si", 0.0567, 0.3604, 0.6647], ["Si", 0.2732, 0.8595, 0.6457], ["N", 0.8274, 0.9181, 0.5483], ["Si", 0.7693, 0.2981, 0.6641], ["Si", 0.1668, 0.9366, 0.7052], ["N", 0.7562, 0.2405, 0.9233], ["Si", 0.4826, 0.544, 0.8612], ["N", 0.1647, 0.4001, 0.7587], ["Si", 0.3433, 0.265, 0.842], ["Si", 0.7158, 0.2859, 0.7463], ["N", 0.1093, 0.2599, 0.6986], ["N", 0.9893, 0.81, 0.7763], ["N", 0.0093, 0.1921, 0.7825], ["Si", 0.4151, 0.0675, 0.6736], ["Si", 0.3508, 0.853, 0.7742], ["N", 0.58, 0.3451, 0.7359], ["Si", 0.7549, 0.4815, 0.6156], ["Si", 0.7106, 0.6592, 0.8366], ["N", 0.362, 0.7924, 0.5339], ["N", 0.5979, 0.0363, 0.9107], ["Si", 0.9568, 0.3454, 0.6018], ["Si", 0.8588, 0.9798, 0.9448], ["Si", 0.2381, 0.2939, 0.7232], ["N", 0.2108, 0.2208, 0.485], ["Si", 0.5982, 0.128, 0.6231], ["N", 0.5747, 0.5988, 0.8229], ["N", 0.8255, 0.4385, 0.5244], ["Si", 0.579, 0.7407, 0.4662], ["N", 0.1376, 0.619, 0.7627], ["N", 0.8946, 0.4963, 0.7435], ["N", 0.614, 0.2384, 0.6594], ["Si", 0.5236, 0.6173, 0.7722], ["N", 0.6187, 0.9887, 0.8302], ["N", 0.5252, 0.0003, 0.6437], ["N", 0.4635, 0.1267, 0.7193], ["Si", 0.3758, 0.1266, 0.7626], ["N", 0.2034, 0.7726, 0.9029], ["N", 0.6467, 0.6235, 0.7367], ["N", 0.8222, 0.1216, 0.8539], ["N", 0.6205, 0.8189, 0.5885], ["Si", 0.7759, 0.5565, 0.708], ["N", 0.8286, 0.3398, 0.449], ["N", 0.6279, 0.6604, 0.9725], ["N", 0.0483, 0.0464, 0.5196], ["Si", 0.0744, 0.1491, 0.7362], ["Si", 0.8429, 0.9834, 0.5976], ["N", 0.6198, 0.7858, 0.672], ["Si", 0.9043, 0.7293, 0.8119], ["N", 0.6788, 0.8879, 0.7435], ["Si", 0.14, 0.7692, 0.7764], ["Si", 0.8607, 0.7591, 0.8967], ["N", 0.1261, 0.5319, 0.8827], ["N", 0.9459, 0.3357, 0.8978], ["N", 0.7848, 0.306, 0.7931], ["N", 0.7385, 0.4603, 0.6684], ["Si", 0.0943, 0.3118, 0.7993], ["N", 0.834, 0.021, 0.7815], ["N", 0.4024, 0.5188, 0.7721], ["N", 0.2309, 0.1455, 0.5695], ["N", 0.4412, 0.1966, 0.5084], ["N", 0.0555, 0.5139, 0.6808], ["Si", 0.015, 0.6863, 0.482], ["N", 0.4231, 0.8392, 0.955], ["Si", 0.246, 0.5233, 0.784], ["Si", 0.5398, 0.8505, 0.6308], ["Si", 0.6236, 0.1758, 0.9374], ["N", 0.1626, 0.7766, 0.9905], ["N", 0.561, 0.9884, 0.5291], ["Si", 0.7153, 0.0073, 0.8719], ["Si", 0.5051, 0.2603, 0.4666], ["N", 0.0024, 0.0032, 0.6006], ["N", 0.9763, 0.6415, 0.5331], ["Si", 0.5616, 0.1445, 0.5368], ["N", 0.5095, 0.2814, 0.9459], ["Si", 0.4432, 0.3757, 0.7569], ["N", 0.2825, 0.9689, 0.4969], ["Si", 0.8801, 0.1944, 0.8958], ["Si", 0.3669, 0.6891, 0.5739], ["N", 0.8276, 0.5859, 0.8137], ["N", 0.9561, 0.0891, 0.9238], ["N", 0.9177, 0.5033, 0.6036], ["Si", 0.8609, 0.5532, 0.5521], ["Si", 0.7885, 0.2224, 0.5696], ["Si", 0.069, 0.1116, 0.567], ["N", 0.371, 0.1997, 0.651], ["Si", 0.9176, 0.9317, 0.7484], ["Si", 0.7112, 0.9263, 0.7934], ["N", 0.3843, 0.4072, 0.8673], ["N", 0.6324, 0.7441, 0.5163], ["N", 0.2216, 0.9887, 0.9493], ["N", 0.3238, 0.35, 0.5668], ["Si", 0.2501, 0.8371, 0.9495], ["N", 0.9954, 0.4123, 0.8192], ["N", 0.9782, 0.9179, 0.9706], ["N", 0.9266, 0.302, 0.6503], ["Si", 0.4809, 0.9312, 0.9166], ["Si", 0.7435, 0.3529, 0.4951], ["N", 0.3977, 0.9938, 0.7894], ["Si", 0.4303, 0.9174, 0.5075], ["N", 0.1102, 0.0372, 0.438], ["N", 0.9548, 0.8427, 0.4737], ["N", 0.4014, 0.1397, 0.8605], ["Si", 0.4945, 0.2646, 0.6919], ["N", 0.3267, 0.4424, 0.954], ["Si", 0.2241, 0.4488, 0.5861], ["Si", 0.8656, 0.4479, 0.7943], ["Si", 0.971, 0.9108, 0.5227], ["Si", 0.6655, 0.5869, 0.9274], ["Si", 0.4417, 0.4053, 0.9242], ["Si", 0.1636, 0.0701, 0.4836], ["N", 0.7388, 0.0963, 0.6], ["Si", 0.7797, 0.8027, 0.6731], ["N", 0.0193, 0.7151, 0.6143], ["N", 0.4824, 0.5991, 0.5759], ["N", 0.5024, 0.6158, 0.4422], ["N", 0.7648, 0.7979, 0.8178], ["Si", 0.9658, 0.6023, 0.6454], ["Si", 0.0822, 0.6891, 0.5676], ["N", 0.2218, 0.6032, 0.5752], ["N", 0.2569, 0.7898, 0.8132], ["N", 0.1268, 0.855, 0.6617], ["N", 0.3015, 0.9692, 0.6795], ["Si", 0.3098, 0.777, 0.863], ["N", 0.0345, 0.0057, 0.7223], ["N", 0.105, 0.8297, 0.5465], ["N", 0.9215, 0.3451, 0.9844], ["N", 0.1713, 0.7269, 0.4769], ["N", 0.9728, 0.7355, 0.8591], ["N", 0.6223, 0.1374, 0.988], ["N", 0.4983, 0.8789, 0.4598], ["N", 0.3599, 0.6321, 0.8653], ["N", 0.3814, 0.79, 0.6206], ["N", 0.1179, 0.3784, 0.6147], ["Si", 0.669, 0.8804, 0.5425], ["N", 0.592, 0.148, 0.4418], ["Si", 0.2604, 0.5139, 0.8556], ["N", 0.7963, 0.8742, 0.7208], ["N", 0.7667, 0.4914, 0.9481], ["N", 0.2289, 0.1526, 0.7478], ["Si", 0.8619, 0.161, 0.803], ["Si", 0.2983, 0.2355, 0.5276], ["N", 0.6004, 0.3831, 0.4755], ["Si", 0.0082, 0.8668, 0.6281], ["N", 0.7306, 0.6712, 0.8889], ["N", 0.5485, 0.5102, 0.906], ["N", 0.7024, 0.2188, 0.5259], ["N", 0.3702, 0.3563, 0.7105], ["Si", 0.0531, 0.3988, 0.868], ["Si", 0.0754, 0.6797, 0.8947], ["N", 0.5027, 0.1739, 0.5843], ["N", 0.3945, 0.2658, 0.7907], ["N", 0.2241, 0.8526, 0.7431], ["Si", 0.0719, 0.0404, 0.9537], ["Si", 0.8472, 0.3636, 0.9421], ["N", 0.9922, 0.5704, 0.4526], ["N", 0.4197, 0.891, 0.8711], ["N", 0.8023, 0.904, 0.9021], ["N", 0.7564, 0.3326, 0.6041], ["N", 0.8538, 0.6646, 0.6777], ["Si", 0.3555, 0.2134, 0.5995], ["N", 0.7324, 0.5962, 0.5811]]}, "definitions": "The barrier for holes is the channel's valence edge less the insulator's, and that for electrons is the insulator's conduction edge less the channel's. By our own rule, the glass's valence edge passes over one filled level for every 20 anions, which in oxides usually puts it 0.2 to 0.7 eV under the highest, and with nitrogen can put it further. Its conduction edge passes over up to as many empty levels that are spread over fewer than ten atoms.", "notes_on_the_results": {"why_null": "Most of this design's stacks have no gap, so charge can cross their interfaces and pin the line-up. The mean barriers are left null, as are those of each stack with no gap."}, "run_times": ["r²SCAN and HSE06 on the channel's crystal in our DFT code (8 atoms): 40 s on 16 vCPUs (AMD EPYC).", "melt, quench and vibrations of the glass with PET-MAD, 6 runs (133 atoms): 1,193 to 2,616 s each on 4 vCPUs (AMD EPYC, Intel Xeon).", "r²SCAN relaxation of the glass in our DFT code, 4 runs (133 atoms): 79 to 290 s each on 16 vCPUs (AMD EPYC, Intel Xeon).", "levels of the glass in our DFT code, once with HSE06 and twice with dielectric-dependent PBE0, 4 runs (133 atoms): 159 to 554 s each on 16 vCPUs (AMD EPYC).", "r²SCAN relaxation of the glass in our DFT code, with no result, 2 runs: 426 to 489 s each on 16 vCPUs (AMD EPYC, Intel Xeon).", "melt and quench of the insulator on the channel with PET-MAD, 10 runs (262 atoms): 524 to 1,491 s each on 16 vCPUs (AMD EPYC, Intel Xeon).", "r²SCAN relaxation of the stack in our DFT code, 10 runs (262 atoms): 174 to 521 s each on 16 vCPUs (Intel Xeon)."]}